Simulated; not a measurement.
{"formula": "CaCoGa3", "space_group": "C2/m", "property": "plasma frequency and Fermi velocity", "method": {"name": "r²SCAN", "program": "The DFT code and BoltzTraP2 26.3.1", "known_error": "In our tests on 28 metals, its plasma frequencies missed the measured ones by 13% in the median and were mostly too high, most of all in the magnets Fe and FeSn, at 1.7 and 2.6 times the measured."}, "notes": ["BoltzTraP2 interpolated the bands from 894 irreducible k-points. The sums over the Fermi surface are at 300 K, without spin–orbit coupling. The plasma frequency is Drude's, unscreened. All electrons are taken to have one mean free path λ, which isn't calculated. Correlations that make electrons heavier are left out.", "These are the figures of the magnetic order that is given, and can change much with that order.", "The remaining notes are on the crystal's structure and ground state.", "r²SCAN puts the magnetic metals Cr, Fe and Co too low in energy beside many of their compounds, so one that has been made can seem unstable, most of all where that element is among its competing phases.", "r²SCAN can give a metal moments that are too large, or that the real one lacks, and can choose the wrong order."], "caution": "The crystal's structure or ground state is in some doubt; see the notes after the results.", "values": {"plasma_frequency_eV": 3.14, "rms_fermi_velocity_1e5_m_per_s": 4.85, "resistivity_times_mean_free_path_1e-16_ohm_m2": 27.0, "lowest_plasma_frequency_eV": 2.65, "highest_plasma_frequency_eV": 3.4, "resistivity_times_mean_free_path_along_best_axis_1e-16_ohm_m2": 22.9, "resistivity_times_mean_free_path_along_worst_axis_1e-16_ohm_m2": 37.7, "spin_polarisation_of_current_percent": 77}, "structure": {"cell": {"a": 11.475, "b": 6.109, "c": 5.02, "beta": 93.24}, "sites": [["Ca", "4i", 0.1546, 0, 0.488], ["Co", "4i", 0.3859, 0, 0.8206], ["Ga", "4e", 0.25, 0.25, 0], ["Ga", "4g", 0, 0.1962, 0], ["Ga", "4i", 0.4088, 0, 0.3385]], "relaxed_in": "r²SCAN", "starting_structure": "a calculated one from the Alexandria database"}, "ground_state": {"method": "r²SCAN", "program": "dft", "energy_above_hull_meV_per_atom": 80, "magnetic_order": "ferromagnetic", "kind_of_order_is_decided_in_this_method": false}, "notes_on_the_results": {"notes": ["The plasma frequency is 3.40 eV at 11° from the normal to the bc plane, 3.33 along b and 2.65 at 11° from c, with a root mean square of 3.14.", "The resistivity times λ is 22.9 × 10⁻¹⁶ Ω m² along b, 24.5 at 10° from the normal to the bc plane and 37.7 at 10° from c, with a harmonic mean of 27.0.", "The mean plasma frequency is 2.95 eV for the majority spin and 1.07 eV for the minority spin, which add in squares. In these sums the two spins have 0.17 and 0.11 states per eV and atom, with root-mean-square velocities of 5.81 and 2.67 × 10⁵ m/s. With one relaxation time, the current's spin polarisation is 77%, in favour of the majority spin.", "The remaining notes are on the crystal's structure and ground state.", "The magnetic order is undecided, since the lowest states are too close to rank with confidence."]}, "run_times": {"this_property": ["r²SCAN single point with band energies, 5 runs (10 atoms, 576 k-points, spin-polarised): from 18 s (bands at 119 k-points) to 45 s (bands at 350 k-points) on 16 vCPUs, summing to 2.8 min.", "BoltzTraP2, band interpolation and Boltzmann transport, 3 runs (10 atoms): from 9 s (9 bands, 119 irreducible k-points) to 19 s (10 bands, 894 irreducible k-points) on 4 vCPUs (AMD EPYC), summing to 41 s.", "Together these used 47 vCPU-minutes."]}}